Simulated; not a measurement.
{"what": "The passage of one Ir atom through monolayer h-BN with a four-atom hole (one N and its three neighbours) whose 6 rim atoms each carry one H.", "series": ["Metals through monolayer h-BN with a four-atom hole (one N and its three neighbours) whose 6 rim atoms each carry one H (the metal changes)", "Ir through openings in monolayer h-BN (the opening changes)"], "method": "Plane-wave PAW DFT in our DFT code, with a smooth cutoff about 570 eV, Gaussian smearing of 0.01 eV, a dipole correction and a search for lower electronic states at each minimum and top. Structures, and every value that names no other method, are from r²SCAN+rVV10 on Γ alone, at its own lattice constant. The values of HSE06+rVV10, rev-vdW-DF2, RPBE are single points at those structures, and not their own minima or saddles. HSE06's rVV10 has our DFT code's own fitted damping. RPBE has no dispersion. The periodic cell is neutral, with one guest, and the sheet free-standing, with no substrate, metal film or field. Energies are static, with no zero-point or thermal terms, and with collinear spin and no spin–orbit coupling.", "search": "The learned potential PET-MAD-S 1.6 proposed the structures: it dropped the atom on up to ten spots of each face (or of one, where they're alike) and put it at 16 random places in the sheet, all within 3.1 Å of the defect's middle, and relaxed 4 ways through, of which 3 had their minima relaxed in DFT. The minima and tops given here were then relaxed in r²SCAN+rVV10, with every atom free and the cell fixed, the tops by a climbing elastic band. The atom was also dropped into the widest channel in r²SCAN+rVV10 itself. The path is the lowest over all those hops, which may be joined through copies by symmetry. Hops that looked far lower than the highest weren't climbed. No path was tried on which the atom stays behind in place of one of the sheet's, so a lower route may exist.", "lab_check": "The barriers are unchecked, as we found no measured one for a metal's passage through a known opening. Against related measurements, mostly on supported sheets or bulk crystals, r²SCAN+rVV10 missed two of our marks. Taking a top under the free atom's energy plus 0.3 eV as passable, it gave 4 of 5 reported outcomes (3 of them inferred with DFT's help), but not the only one that was blocked, Au at bilayer silica. For K on graphene it gave a binding 46% (0.46 eV) stronger, and a height just over 7% lower, than those on graphite, against marks of 25% and 7%. It met our marks on 6 bond lengths in graphene's holes (1.2% off on average; 4 are EXAFS fits of N-doped carbon powders) and on adatoms' sites and magnetism (5 of 6 right, but not Co's site).", "known_errors": "The search can miss a lower path or minimum. A second one, with other random starts and twice the effort, moved 5 of 58 random cases' barriers by over 0.1 eV: one down by 0.4 eV (53%), and four up by 8 to 14%. Another learned potential led DFT to a barrier over 0.1 eV lower in 2 of 27 (by 4 to 5%), and to such a deeper minimum in 1 of 28 (by 7% of its binding). Cells about twice as large moved 10 barriers by 0.05 eV on average (1.5% of their mean, but 45% of the smallest), and their binding energies by up to 7%, though the cases that depend most on the k-mesh weren't among them. In 4 cases VASP, on the same structures, differed by up to 0.02 eV in the barrier (at most 8%) and up to 0.13 eV in the binding energy (29% of that one).", "definitions": "A minimum counts if the guest has pulled none of the sheet's atoms from its place and lies within 3.9 Å of the defect's axis, or else only where no other was found. A landing is the lowest such one that an atom dropped from that side relaxed into, which can lie within the sheet, or at which the proposed paths stopped at over 0.5 Å from the middle on that side, if the way from there has the same top. A barrier is the path's top over that landing, so it leaves out the energy to get away again afterwards. The binding energy is the free atom's and the empty sheet's, less that of the deepest minimum that counts, which needn't lie on the path. A height is over the sheet's middle plane, as that lies about the atom. The solid metal is fcc Ir.", "empty_sheet": {"cell": "B33N35H6", "unstrained_lattice_constant_A": 2.499, "faces_are_alike": true, "widest_straight_channel_radius_to_the_nuclei_A": 1.78, "buckling_A": 1.79, "cell_moment_muB": {"r²SCAN+rVV10": 0.0, "HSE06+rVV10": 0.0, "rev-vdW-DF2": 0.0, "RPBE": 0.0}, "highest_filled_and_lowest_empty_level_from_the_upper_vacuum_eV": {"r²SCAN+rVV10": [-5.99, -0.99], "HSE06+rVV10": [-6.55, -1.15]}, "about": "This is the lowest form that was found from starts near the plain cut. One whose atoms have hopped to other sites could be lower.", "largest_move_as_the_opening_relaxed_A": 1.51}, "free_atom_moment_muB": {"r²SCAN+rVV10": 3.0, "HSE06+rVV10": 3.0, "rev-vdW-DF2": 3.0, "RPBE": 3.0}, "energies": {"barrier_from_above_eV": {"r²SCAN+rVV10": 0.45, "HSE06+rVV10": 0.46, "rev-vdW-DF2": 0.34, "RPBE": 0.34}, "binding_energy_eV": {"r²SCAN+rVV10": 1.25, "HSE06+rVV10": 1.15, "rev-vdW-DF2": 1.52, "RPBE": 0.69}, "top_over_the_free_atom_eV": {"r²SCAN+rVV10": -0.8, "HSE06+rVV10": -0.69, "rev-vdW-DF2": -1.18, "RPBE": -0.35}, "deepest_minimum_over_the_solid_metal_eV": {"r²SCAN+rVV10": 6.33}, "top_over_the_solid_metal_eV": {"r²SCAN+rVV10": 6.79}, "deepest_minimum_over_an_adatom_on_the_perfect_sheet_eV": {"r²SCAN+rVV10": -0.19, "HSE06+rVV10": -0.25, "rev-vdW-DF2": -0.53, "RPBE": -0.45}, "top_over_an_adatom_on_the_perfect_sheet_eV": {"r²SCAN+rVV10": 0.27, "HSE06+rVV10": 0.21, "rev-vdW-DF2": -0.18, "RPBE": -0.11}}, "agreement": {"barrier_from_above": "The 4 functionals span 0.12 eV (27% of r²SCAN+rVV10's value), and agree on the sign.", "binding_energy": "The 4 functionals span 0.83 eV (66% of r²SCAN+rVV10's value), and agree on the sign.", "top_over_the_free_atom": "The 4 functionals span 0.83 eV (104% of r²SCAN+rVV10's value), and agree on the sign."}, "rates": {"about": "log₁₀ of the passages a second of an atom at the upper landing, by Arrhenius's law with an assumed, and not calculated, attempt frequency of 10¹³ per second. It leaves out getting away on the far side, and the atom's leaving by easier ways.", "at_100_C": {"r²SCAN+rVV10": 6.9, "HSE06+rVV10": 6.8, "rev-vdW-DF2": 8.4, "RPBE": 8.4, "spread_in_decades": 1.6}, "at_400_C": {"r²SCAN+rVV10": 9.6, "HSE06+rVV10": 9.6, "rev-vdW-DF2": 10.5, "RPBE": 10.5, "spread_in_decades": 0.9}}, "landing_from_above": {"height_A": 1.85, "nearest_neighbours_A": {"N": [2.02], "B": [2.25, 2.29]}, "guest_hirshfeld_moment_muB": 0.87, "guest_bader_charge_e": -0.08, "largest_move_of_a_sheet_atom_A": 0.29, "cell_moment_muB": {"r²SCAN+rVV10": 1.0, "HSE06+rVV10": 1.0, "rev-vdW-DF2": 1.0, "RPBE": 1.0}, "highest_filled_and_lowest_empty_level_from_the_upper_vacuum_eV": {"r²SCAN+rVV10": [-5.02, -3.71], "HSE06+rVV10": [-5.45, -3.13]}}, "top_of_the_path": {"height_A": 1.39, "nearest_neighbours_A": {"N": [2.02, 2.31], "B": [2.21, 2.36]}, "guest_hirshfeld_moment_muB": 0.74, "guest_bader_charge_e": -0.06, "largest_move_of_a_sheet_atom_A": 1.4, "cell_moment_muB": {"r²SCAN+rVV10": 1.0, "HSE06+rVV10": 1.0, "rev-vdW-DF2": 1.0, "RPBE": 1.0}, "highest_filled_and_lowest_empty_level_from_the_upper_vacuum_eV": {"r²SCAN+rVV10": [-4.42, -3.04], "HSE06+rVV10": [-4.86, -2.77]}, "energy_of_bending_the_sheet_alone_eV": 1.85}, "lower_minimum_with_an_atom_of_the_sheet_out_of_its_place": {"under_the_deepest_that_counts_eV": 1.61, "height_A": 0.95, "from_the_axis_A": 1.31, "nearest_neighbours_A": {"H": [1.59], "N": [1.95, 2.21], "B": [2.4]}, "sheet_bonds_opened": ["H–N from 1.01 to 2.59 Å"]}, "path": {"about": "From above to below, in r²SCAN+rVV10. Energies count from the landing from above, and the images' include the smearing's entropy.", "steps": [{"minimum_eV": 0.0, "height_A": 1.85, "nearest_neighbours_A": {"N": [2.02], "B": [2.25, 2.29]}}, {"hop": "a copy of another by symmetry", "top_eV": 0.45, "images_height_A": [1.85, 1.73, 1.39, 0.51, 0.58], "images_eV": [0.0, 0.19, 0.45, 0.24, 0.12], "images_cell_moment_muB": [1.0, 1.0, 1.0, 1.0, 1.0]}, {"minimum_eV": 0.12, "height_A": 0.59, "nearest_neighbours_A": {"H": [1.92], "B": [2.19], "N": [2.2, 2.21, 2.28]}}, {"hop": "climbed", "top_eV": 0.36, "images_height_A": [0.59, 0.54, 0.0, -0.52, -0.59], "images_eV": [0.12, 0.26, 0.36, 0.26, 0.12], "images_cell_moment_muB": [1.0, 1.0, 1.0, 1.0, 1.0]}, {"minimum_eV": 0.12, "height_A": -0.58, "nearest_neighbours_A": {"H": [1.93], "B": [2.19], "N": [2.2, 2.21, 2.28]}}, {"hop": "climbed", "top_eV": 0.45, "images_height_A": [-0.58, -0.51, -1.39, -1.73, -1.85], "images_eV": [0.12, 0.24, 0.45, 0.19, 0.0], "images_cell_moment_muB": [1.0, 1.0, 1.0, 1.0, 1.0]}, {"minimum_eV": 0.0, "height_A": -1.85, "nearest_neighbours_A": {"N": [2.02], "B": [2.25, 2.29]}}], "crosses_this_far_from_the_axis_A": 1.5, "higher_paths_tops_eV": [0.86, 0.86, 1.01]}, "structures": {"about": "Cartesian positions in Å, from r²SCAN+rVV10, of the guest and of 24 of the sheet's atoms about its way.", "cell": [[14.996, 0.0, 0.0], [-7.498, 12.987, 0.0], [0.0, 0.0, 14.0]], "empty": ["B -2.49 2.89 -0.25", "N -1.26 2.27 -0.64", "N -2.49 4.33 -0.12", "N 1.32 -2.20 0.01", "N 2.57 -0.04 -0.01", "B 0.00 2.96 -0.64", "N 1.26 2.33 -0.90", "B -1.25 5.06 -0.15", "N 0.00 4.36 -0.31", "B 2.54 -1.47 0.00", "B 3.76 0.72 -0.18", "B 2.51 2.92 -0.52", "N 3.74 2.17 -0.34", "B -3.75 0.71 0.24", "N -2.59 -0.04 0.63", "N -3.72 2.15 -0.01", "B -2.57 -1.48 0.64", "N -1.39 -2.25 0.89", "H -0.58 -1.79 1.28", "H -1.76 0.47 0.88", "H -1.28 1.29 -0.89", "H 1.27 1.40 -1.28", "H 1.71 0.46 0.17", "H 0.46 -1.71 -0.17"], "landing_from_above": ["Ir -0.73 2.43 1.45", "B -2.47 2.89 0.04", "N -1.23 2.21 -0.50", "N -2.50 4.34 -0.09", "N 1.31 -2.19 0.02", "N 2.56 -0.02 -0.05", "B 0.07 2.93 -0.60", "N 1.30 2.36 -1.06", "B -1.26 5.06 -0.15", "N 0.01 4.35 -0.28", "B 2.53 -1.45 -0.03", "B 3.76 0.73 -0.24", "B 2.53 2.93 -0.60", "N 3.75 2.17 -0.41", "B -3.77 0.71 0.37", "N -2.62 -0.07 0.74", "N -3.72 2.15 0.17", "B -2.58 -1.50 0.69", "N -1.40 -2.27 0.93", "H -0.59 -1.80 1.32", "H -1.78 0.42 1.05", "H -1.30 1.24 -0.79", "H 1.31 1.41 -1.39", "H 1.71 0.47 0.17", "H 0.45 -1.69 -0.12"], "top_of_the_path": ["Ir -0.91 1.56 0.97", "B -2.43 2.83 -0.02", "N -1.28 2.28 -0.87", "N -2.46 4.30 0.08", "N 1.33 -2.20 -0.04", "N 2.56 -0.04 -0.16", "B 0.04 2.94 -0.68", "N 1.30 2.40 -1.14", "B -1.22 5.03 -0.03", "N 0.03 4.34 -0.26", "B 2.55 -1.46 -0.09", "B 3.76 0.73 -0.31", "B 2.54 2.95 -0.66", "N 3.76 2.17 -0.48", "B -3.79 0.73 0.36", "N -2.62 0.00 0.95", "N -3.73 2.12 0.06", "B -2.56 -1.48 0.74", "N -1.38 -2.24 0.92", "H -0.56 -1.75 1.25", "H -2.62 0.21 1.96", "H -1.41 1.53 -1.54", "H 1.31 1.46 -1.51", "H 1.69 0.45 -0.01", "H 0.48 -1.70 -0.22"]}, "run_times": ["relaxation with r²SCAN+rVV10 in our DFT code (2 atoms): 4 s on 8 vCPUs (AMD EPYC).", "starting structures, relaxed by the learned potential PET-MAD-S 1.6 (74 atoms): 88 s on 4 vCPUs (AMD EPYC).", "r²SCAN+rVV10 relaxations in our DFT code, with searches for lower electronic states, 33 runs (74 to 75 atoms): 35 to 459 s each on 16 vCPUs (AMD EPYC, Intel Xeon).", "a search for resting places and paths, by the learned potential PET-MAD-S 1.6 (75 atoms): 2,531 s on 8 vCPUs (AMD EPYC).", "r²SCAN+rVV10 climbing elastic band in our DFT code, with a search for lower electronic states at its top, 13 runs (75 atoms): 362 to 2,067 s each on 16 vCPUs (AMD EPYC).", "single points in our DFT code, with searches for lower electronic states, by r²SCAN+rVV10, rev-vdW-DF2, RPBE, 4 runs (1 to 75 atoms): 99 to 393 s each on 16 vCPUs (AMD EPYC, Intel Xeon).", "HSE06+rVV10 single point in our DFT code, started from r²SCAN+rVV10's, with searches for lower electronic states, 3 runs (1 to 75 atoms): 26 to 32 s each on one H200.", "HSE06+rVV10 single point in our DFT code, started from r²SCAN+rVV10's, with searches for lower electronic states (75 atoms): 22 s on one H100.", "single points in our DFT code, with searches for lower electronic states, by r²SCAN+rVV10 (74 atoms): 121 s on 16 vCPUs (Intel Xeon).", "r²SCAN+rVV10 relaxation of the solid metal in our DFT code (1 atoms): 9 s on 8 vCPUs (AMD EPYC)."]}